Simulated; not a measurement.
{"property": "core-level binding energies and their shifts (XPS)", "surface": "bare monoclinic HfO₂(-111)", "species": "Pt(MeCp)Me3 (trimethyl(methylcyclopentadienyl)platinum), adsorbed whole. 1 of its C is bonded to 1 Hf of the surface.", "structure_from": "r²SCAN+rVV10 in our DFT code relaxed it, after a search with a learned potential. It's the lowest structure found in which the adsorbate stays whole, and its reactions, which may lead lower, weren't searched for. In that functional it lies at -1.14 eV from the clean slab and the free adsorbate.", "series": ["Core levels after adsorption of Pt(MeCp)Me3 on bare oxides, changing the oxide", "Core levels after adsorption of Pt(MeCp)Me3 on monoclinic HfO₂(-111), changing how the surface is ended"], "slab": "The slab was cut from the bulk crystal, with 3 trilayers, of which the lowest is held. Its back is bare and relaxed. Here its cell has 72 O, 36 Hf, Pt, 9 C and 16 H in all, on 1.31 nm², which makes 0.76 of the added species per nm².", "definition": "A binding energy is the energy that takes one electron out of that atom's core shell, with the other electrons relaxed and the nuclei held, as in the main line of an X-ray photoelectron spectrum (XPS). It counts from the clean face's vacuum level, with the substrate's own lines held where they are on the clean face, as spectra are aligned in practice. A measured spectrum counts from the sample's Fermi level, and so lies several eV lower, so it's the distances between the lines here, the substrate's included, that compare with one. A shift is this line less the other, so that a positive one is a higher binding energy. Its initial-state part is the change in the depth of the shell's Kohn–Sham level without a hole, and its final-state part is the rest, which is negative where the hole is better screened. Satellites, multiplets and vibrations are left out.", "method": "Plane-wave PAW DFT in VASP 6.6.1, in r²SCAN, HSE06 and PBEsol, all on that one structure, with a cutoff of 450 eV, real-space projectors, Gaussian smearing of 0.05 eV, the Γ point, and the Coulomb kernel cut off across the vacuum. The PAW files are O, Hf_sv_GW, Pt, C and H. Each energy is the difference of two self-consistent total energies, with and without the hole (ΔSCF). The hole is spherical and has no spin, and the rest of the core is frozen. The runs have no spin. The electron leaves the slab. Our own classical correction turns the thin slab, with a hole in every cell, into a thick solid with one hole. It treats the hole as a charge in a layered dielectric (after Komsa and Pasquarello, Phys. Rev. Lett. 110, 095505, 2013), whose permittivity is the slab's own answer to a field in r²SCAN. With a hole the bands' fillings are held, with few or no empty bands, so VASP's warnings of too few bands and of their order are expected. The energy is minimised until a step gains under 3 meV, or for at most 16 steps (twice, if those still gain over 30), in PBEsol from the ground state's orbitals, and then in each other functional from the last one's. That aims at the state which grows out of the ground state, though where the hole pulls an empty level down, electrons can drift into it. Charges are Bader's, from critic2, and count the hole's own. They're only a rough guide to a shift, since a hole makes its atom's basin swell, and the border between two atoms of one element moves easily. So a species' gain of Bader electrons overstates what the hole draws from the slab, most of all where its atom is bonded to the surface. A bond here is a distance within about 0.4 Å of the sum of two covalent radii.", "scale": "The calculation gives only differences, so each functional is made to match one measured line of each element, which no shift depends on: Pt 4f7/2 at 71.07 eV from the Fermi level in platinum (as given by NIST Technical Note 1289), with HSE06 made to match r²SCAN on Pt(MeCp)Me3 gas instead; C 1s at 290.84 eV in CH4 gas (as given by Wang and Chong, 2025); Hf 4f7/2 at 14.2 eV from the Fermi level in hafnium (as given by the X-Ray Data Booklet), with HSE06 made to match r²SCAN on HfCl4 gas instead; O 1s at 539.9 eV in H2O gas (as given by Ozaki et al., 2016). ", "known_errors": "Our lab check was on OH, water and small molecules on oxides, half of them on TiO₂. r²SCAN missed 14 measured shifts between two lines of one element in one sample by 0.30 eV on average, or 11% of their mean size (HSE06 by 0.31 eV and PBEsol by 0.29 eV), and by 1.1 at most, and had the right sign in 14 of the 14 of 0.2 eV or more. It missed 4 distances between lines of unlike elements by 0.34 eV on average, or 0.16% (HSE06 by 0.26 eV and PBEsol by 0.53 eV), and by 0.5 at most. That met our own marks. It had no case like this one, with such a species on this sort of substrate, so these values' errors may be larger. A transition metal's own line in a compound is less sure: r²SCAN missed 6 measured shifts of Ti, Cr, Fe and Co between gases by 0.45 eV on average, or 18% (HSE06 by 0.30 eV). The scale of Pt and Hf is set in a metallic crystal, and carries over to other materials less well. On such scales r²SCAN's binding energies of gases were off from measurements by -0.1 to +0.1 eV for Sn, -1.2 to -0.3 eV for Ti, -1.1 to -0.3 eV for Cr, +0.3 to +0.4 eV for Fe and +0.2 to +0.9 eV for Co (at most 0.3%), and no other element was tested. A distance between such a line and another element's has that error too, and shifts between like compounds should be surer. On the molecules by which we chose the PAW files, r²SCAN's shifts differed on average from those of all-electron PySCF, whose whole core relaxes, by 0.03 eV for Pt (2%; 3 molecules; 0.05 eV in the final-state part alone), 0.05 eV for C (1%; 10 molecules; 0.03 eV in the final-state part alone), 0.04 eV for Hf (2%; 3 molecules; 0.25 eV in the final-state part alone) and 0.03 eV for O (2%; 8 molecules; 0.05 eV in the final-state part alone). In tests on a few insulators and semiconductors, a line moved by 0.03 eV on average and 0.16 at most with the holes twice as far apart, at the same coverage (21 holes, in PBEsol); by 0.03 eV on average and 0.10 at most with a thicker slab (9 holes, in PBEsol); by 0.01 eV on average and 0.08 at most with a finer k-mesh (15 holes, in PBEsol); by 0.03 eV on average and 0.13 at most with a cutoff of 600 eV and exact projectors (9 holes, in r²SCAN). Between our thin slabs of one compound, the distance of the substrate's own lines from each other varies by up to about 0.4 eV (0.7 in SrTiO₃). No shift of a surface species from a free molecule was checked against measurements, and such a one also has the error of the face's vacuum level. The lines are for this coverage, and include the field of the species in the other cells. In three PBEsol tests outside metals, a quarter of the coverage moved a line by 0.14 to 0.37 eV, or 14 to 27% of the species' change to the vacuum level. A line also depends on its structure: bonds 0.02 Å shorter moved one molecule's Hf 4f by 0.22 eV.", "substrate": {"about": "Its own lines are of a hole on one atom near the clean slab's middle, which is only 4 Å under its outermost atoms, moved by their initial-state shifts to the mean of that element's atoms there.", "binding_energy_eV": {"Hf 4f7/2": {"r²SCAN": 21.57, "HSE06": 21.54, "PBEsol": 21.24}, "O 1s": {"r²SCAN": 535.48, "HSE06": 535.48, "PBEsol": 535.65}}, "standard_deviation_of_those_atoms'_levels_in_r²SCAN_eV": {"Hf": 0.1, "O": 0.33}, "electronic_permittivity_in_the_slab's_middle_in_r²SCAN": 4.5, "change_of_the_vacuum_level_from_the_clean_face's_in_r²SCAN_eV": -0.82}, "lines": [{"line": "Pt 4f7/2", "atom": "Pt1", "which_is": "Pt in Pt(MeCp)Me3, bonded to 8 C", "atoms_like_it_with_itself": 1, "bond_lengths_ang": {"C": "2.05 to 2.34"}, "height_over_the_clean_face's_outermost_heavy_atom_ang": 2.9, "binding_energy_eV": {"r²SCAN": 79.06, "HSE06": 79.08, "PBEsol": 78.71}, "shifts": [{"from": "free Pt(MeCp)Me3's Pt bonded to 8 C", "eV": {"r²SCAN": 0.07, "HSE06": 0.08, "PBEsol": 0.0}, "initial-state_part_in_r²SCAN_eV": 1.08, "final-state_part_in_r²SCAN_eV": -1.01}], "in_r²SCAN": {"bader_charge_without_and_with_the_hole_e": [0.5, 0.46], "species'_gain_of_bader_electrons_with_the_hole": 0.12, "correction_for_the_hole's_images_already_included_eV": 2.88}}, {"line": "C 1s", "atom": "C2", "which_is": "C in Pt(MeCp)Me3, bonded to 3 H and Pt, and to Hf of the surface", "atoms_like_it_with_itself": 1, "bond_lengths_ang": {"H": [1.09, 1.1, 1.1], "Pt": [2.05], "surface Hf": [2.89]}, "height_over_the_clean_face's_outermost_heavy_atom_ang": 1.5, "binding_energy_eV": {"r²SCAN": 289.45, "HSE06": 289.48, "PBEsol": 289.48}, "shifts": [{"from": "free Pt(MeCp)Me3's C bonded to 3 H and Pt", "eV": {"r²SCAN": 0.13, "HSE06": 0.15, "PBEsol": 0.06}, "initial-state_part_in_r²SCAN_eV": 1.34, "final-state_part_in_r²SCAN_eV": -1.21}], "in_r²SCAN": {"bader_charge_without_and_with_the_hole_e": [-0.15, -1.08], "species'_gain_of_bader_electrons_with_the_hole": 0.11, "correction_for_the_hole's_images_already_included_eV": 2.77}}, {"line": "C 1s", "atom": "C3", "which_is": "C in Pt(MeCp)Me3, bonded to 3 H and Pt", "atoms_like_it_with_itself": 2, "bond_lengths_ang": {"H": [1.09, 1.09, 1.09], "Pt": [2.07]}, "height_over_the_clean_face's_outermost_heavy_atom_ang": 3.5, "binding_energy_eV": {"r²SCAN": 289.29, "HSE06": 289.32, "PBEsol": 289.34}, "shifts": [{"from": "free Pt(MeCp)Me3's C bonded to 3 H and Pt", "eV": {"r²SCAN": 0.03, "HSE06": 0.05, "PBEsol": -0.02}, "initial-state_part_in_r²SCAN_eV": 0.86, "final-state_part_in_r²SCAN_eV": -0.83}], "in_r²SCAN": {"bader_charge_without_and_with_the_hole_e": [-0.05, -1.01], "species'_gain_of_bader_electrons_with_the_hole": 0.09, "range_of_the_like_atoms'_initial-state_shifts_from_this_one_eV": [0.0, 0.24], "correction_for_the_hole's_images_already_included_eV": 2.97}}, {"line": "C 1s", "atom": "C4", "which_is": "C in Pt(MeCp)Me3, bonded to H, 2 C and Pt", "atoms_like_it_with_itself": 4, "bond_lengths_ang": {"H": [1.08], "C": [1.42, 1.44], "Pt": [2.3]}, "height_over_the_clean_face's_outermost_heavy_atom_ang": 4.8, "binding_energy_eV": {"r²SCAN": 290.09, "HSE06": 290.2, "PBEsol": 290.16}, "shifts": [{"from": "free Pt(MeCp)Me3's C bonded to H, 2 C and Pt (the one at 290.01 eV in r²SCAN, 1.42, 1.43 and 2.33 Å from its heavy neighbours)", "eV": {"r²SCAN": 0.08, "HSE06": 0.09, "PBEsol": 0.02}, "initial-state_part_in_r²SCAN_eV": 0.92, "final-state_part_in_r²SCAN_eV": -0.84}], "in_r²SCAN": {"bader_charge_without_and_with_the_hole_e": [-0.08, -1.21], "species'_gain_of_bader_electrons_with_the_hole": 0.1, "range_of_the_like_atoms'_initial-state_shifts_from_this_one_eV": [-0.15, 0.23], "correction_for_the_hole's_images_already_included_eV": 2.99}}, {"line": "C 1s", "atom": "C5", "which_is": "C in Pt(MeCp)Me3, bonded to 3 C and Pt", "atoms_like_it_with_itself": 1, "bond_lengths_ang": {"C": [1.42, 1.43, 1.49], "Pt": [2.34]}, "height_over_the_clean_face's_outermost_heavy_atom_ang": 3.6, "binding_energy_eV": {"r²SCAN": 290.5, "HSE06": 290.61, "PBEsol": 290.59}, "shifts": [{"from": "free Pt(MeCp)Me3's C bonded to 3 C and Pt", "eV": {"r²SCAN": -0.04, "HSE06": -0.02, "PBEsol": -0.09}, "initial-state_part_in_r²SCAN_eV": 0.83, "final-state_part_in_r²SCAN_eV": -0.87}], "in_r²SCAN": {"bader_charge_without_and_with_the_hole_e": [-0.12, -1.2], "species'_gain_of_bader_electrons_with_the_hole": 0.1, "correction_for_the_hole's_images_already_included_eV": 2.94}}, {"line": "C 1s", "atom": "C6", "which_is": "C in Pt(MeCp)Me3, bonded to 3 H and C", "atoms_like_it_with_itself": 1, "bond_lengths_ang": {"H": [1.09, 1.09, 1.09], "C": [1.49]}, "height_over_the_clean_face's_outermost_heavy_atom_ang": 3.1, "binding_energy_eV": {"r²SCAN": 290.34, "HSE06": 290.36, "PBEsol": 290.3}, "shifts": [{"from": "free Pt(MeCp)Me3's C bonded to 3 H and C", "eV": {"r²SCAN": -0.47, "HSE06": -0.46, "PBEsol": -0.51}, "initial-state_part_in_r²SCAN_eV": 0.43, "final-state_part_in_r²SCAN_eV": -0.9}], "in_r²SCAN": {"bader_charge_without_and_with_the_hole_e": [0.04, -1.14], "species'_gain_of_bader_electrons_with_the_hole": 0.08, "correction_for_the_hole's_images_already_included_eV": 2.91}}, {"line": "Hf 4f7/2", "atom": "Hf7", "which_is": "surface Hf bonded to 6 O, and to C of the species", "atoms_like_it_with_itself": 1, "bond_lengths_ang": {"O": [2.06, 2.11, 2.11, 2.12, 2.14, 2.14], "species C": [2.89]}, "height_over_the_clean_face's_outermost_heavy_atom_ang": -1.4, "binding_energy_eV": {"r²SCAN": 21.65, "HSE06": 21.66, "PBEsol": 21.3}, "shifts": [{"from": "the substrate's own line", "eV": {"r²SCAN": 0.08, "HSE06": 0.12, "PBEsol": 0.06}, "initial-state_part_in_r²SCAN_eV": 0.1, "final-state_part_in_r²SCAN_eV": -0.02}], "in_r²SCAN": {"bader_charge_without_and_with_the_hole_e": [2.62, 2.73], "correction_for_the_hole's_images_already_included_eV": 2.43}}], "agreement_of_the_functionals": {"shifts_whose_sign_they_agree_on": 1, "shifts_whose_sign_they_disagree_on": 0, "other_shifts_within_0.1_eV_of_zero_in_one_or_more": 6, "their_mean_span": "0.07 eV, or 53% of the shifts' mean size"}, "clean_face's_top_atoms'_binding_energies_in_r²SCAN_eV": ["Hf bonded to 6 O, 1.4 Å deep: 21.67", "Hf bonded to 7 O, 1.4 Å deep: 21.33"], "structure": {"about": "In Å, with z along the outward normal. The atoms with lines are numbered, and the rest of the species and the slab's nearest atoms follow.", "cell_ang": [[11.87, 0.0, 0.0], [-4.945, 11.033, 0.0], [0.0, 0.0, 25.0]], "atoms": ["Pt1 0.00 0.00 0.00", "C2 1.44 -0.11 -1.46", "C3 1.01 1.71 0.57", "C4 0.32 -1.37 1.82", "C5 0.23 -2.22 0.69", "C6 1.28 -3.14 0.17", "Hf7 1.59 -0.08 -4.34", "C -1.08 -2.06 0.13", "C -0.93 -0.68 1.98", "C -1.79 -1.12 0.94", "H -1.46 -2.61 -0.71", "H 2.28 -2.79 0.43", "H 1.20 -3.24 -0.91", "H 1.15 -4.13 0.61", "H 1.18 -1.27 2.46", "H -1.18 0.02 2.76", "H -2.80 -0.77 0.77", "H 2.44 -0.23 -1.02", "H 1.44 0.82 -2.05", "H 1.20 -1.01 -2.05", "H 1.97 1.42 1.01", "H 0.41 2.24 1.31", "H 1.19 2.37 -0.28", "C -1.07 1.31 -1.18", "H -1.87 0.73 -1.65", "H -1.54 2.08 -0.57", "H -0.42 1.84 -1.88", "O -0.36 -0.61 -3.96", "O 2.80 1.48 -5.07", "O 2.00 -2.08 -4.87", "O 1.20 -0.17 -6.42", "O 0.44 1.72 -4.18", "O 3.53 -0.51 -3.55", "O -2.77 -0.44 -3.39", "O -0.08 -3.14 -2.93", "Hf -1.57 1.14 -4.07", "O 0.56 4.16 -2.93", "O -2.16 3.23 -3.49", "O 2.85 -4.08 -3.37", "Hf -1.61 -2.29 -3.86", "Hf 2.35 -2.00 -6.96", "Hf 2.51 1.44 -7.20", "O -2.82 -4.16 -3.46", "Hf 4.67 1.38 -3.85", "Hf 1.66 3.37 -4.38", "O 3.63 -0.42 -7.12", "O 3.51 3.27 -3.38", "Hf 4.06 -2.54 -4.10", "Hf 1.00 -3.98 -4.37"]}, "run_times": ["the ground state of a slab in VASP, in PBEsol and then r²SCAN and then HSE06, with its answer to a field (134 atoms): 3,741 s on 16 vCPUs (Intel Xeon).", "a core hole of a slab in VASP, in PBEsol and then r²SCAN and then HSE06, 7 runs (134 atoms): 2,035 to 3,138 s each on 16 vCPUs (AMD EPYC, Intel Xeon)."]}